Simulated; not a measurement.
{"film": "amorphous In–Ga–Zn oxide (In:Ga:Zn = 1:4:1)", "defect": "an oxygen vacancy", "method": "Plane-wave PAW DFT in VASP 6.6.1, with the potentials In_d, Ga_d_GW, Zn, O and H, at 450 eV, in a periodic amorphous cell of about 72 metal atoms, made self-consistent at the one k-point (¼, ¼, ¼). Each run begins with a rough one in PBEsol, which in a charged cell gives a BRMIX warning, as it starts from neutral atoms. Every run is a single point at a structure that r²SCAN relaxed in our DFT code, in a cell that a learned potential had quenched. A defect's structure is a minimum from a search about one site. It needn't be the lowest there, nor its charge the stable one. The cell has one defect for about 100 O, and a uniform background cancels any charge. Its O are matched to the perfect film's by the least movement, which also names any vacant site, and a distance from the defect is from the nearest of that site and its H. The O K edge is the absorption of X-rays by one O's 1s electron, in the dipole approximation, as the mean of three polarisations. The cell is made self-consistent, without spin, with a whole 1s electron or half of one taken from that O and from the cell, in the meta-GGA r²SCAN or LAK. With that density held, the empty levels are found at four special k-points. A line's energy is its level, plus the cost in total energy of the whole hole in the same functional, plus one constant for each method, which puts crystalline ZnO's highest peak at 537.6 eV, the median of seven published spectra, which span 1.1 eV. Lines are Gaussians, 1 eV wide at half height, and there are no vibrations or excitations of a second electron. Everything is for 528 to 548 eV. The edge is where the cross-section first reaches 0.25 Mb, the mean energy is weighted by it, and a peak is a maximum that stands out by 3% of the highest. An initial-state shift is the depth of r²SCAN's 1s level with no hole, less the mean in the perfect cell. For that, the levels of the half of the atoms that lie furthest from the defect are aligned with the perfect cell's. The O is the hydroxyl's, or at a vacancy the one within 4 Å whose level the vacancy changes most, up or down. It's compared with the O at the same site of the perfect film. A film's spectrum would be the mean over all its O. In, Ga and Zn count as bonded to O within 2.65, 2.35 and 2.5 Å, and to H within 2.45, 2.2 and 2.25, and H to O within 1.3.", "film's_making": "The film is modelled by 8 cubic, periodic and stoichiometric cells of 174 atoms, with no surface and no hydrogen of their own. A learned potential cooled each from a melt, at 10 K/ps from 1,900 to 700 K, at no pressure. r²SCAN relaxed the cells to zero pressure, though a cube keeps a shear stress of about 1 GPa, and aged them: it put a vacancy (neutral, and +2) or a proton at each O, or a hydride beside each metal atom, relaxed, undid that and relaxed again, and kept any form that was over 0.04 eV lower with no O–O or metal–metal bond. A wider search can still find lower ones. A sputtered or ALD film isn't made so, and its structure may differ.", "known_errors": "At three sites in r²SCAN with a whole hole, a 3×3×3 mesh in place of the four k-points changed the cross-section by 1% on average, and moved the edge and peaks by at most 0.1 eV, though a faint peak can come or go. No larger cell was tried, and no second code has repeated a spectrum.", "lab_check": "Six measured peaks of crystalline β-Ga₂O₃, In₂O₃ and Mg(OH)₂ were compared with our nearest ones. On the scale that we had fixed beforehand, from the highest peaks of ZnO and MgO, r²SCAN's with a whole hole were 1.0 eV off on average, or 30% of the peaks' spacing, which misses our bar of 15%. That matched different peaks of MgO, so after seeing the spectra we set the scale here on ZnO alone. On it the miss is 0.5 eV (15%) with a whole hole in either functional, which is no fresh test. Half a hole does as well on the oxides, but gives no separate first peak in the hydroxide. The heights weren't checked, and we found no measured spectrum of a film like these or of a defect.", "series": "O K edges: oxygen vacancies in amorphous In–Ga–Zn oxide (In:Ga:Zn = 1:4:1)", "cell": {"name": "cell 7, site 170", "atoms_with_no_defect": "In12 Ga48 Zn12 O102", "side_Å": 12.89, "film's_density_g/cm³": 5.53}, "charge": "0", "metals_about_the_vacant_site_in_the_perfect_film": "Ga2Zn", "atoms_within_4_Å_of_the_defect_or_described_below,_by_their_numbers_in_this_cell,_xyz_in_Å": "the vacant site: 0.00 0.00 0.00; Ga 22: -1.03 1.11 0.23; Ga 27: 1.31 0.50 -0.70; Zn 67: -0.23 -2.00 0.90; O 158: 1.17 -1.13 2.01; O 149: -1.63 -2.24 -0.51; O 79: -2.78 0.52 -0.17; O 148: 0.89 0.89 -2.56; O 115: 2.77 -0.78 -0.59; O 116: -1.34 1.77 1.96; O 155: -1.48 2.44 -1.05; O 87: 2.45 2.01 -0.68; O 103: 0.99 -3.31 0.02; O 130: 0.41 -2.01 -2.80; Zn 68: -0.98 1.75 -3.00; Zn 66: -3.43 -1.19 -0.25; In 7: 2.75 -2.17 1.07; Ga 49: -1.24 -2.64 -2.34; O 108: -1.27 -3.00 2.17; Zn 60: -0.14 3.34 2.06; Ga 45: 0.80 -0.91 3.79; O 160: -1.06 -0.63 3.80", "O": "atom 158", "is": "the most changed O within 4 Å", "neighbours_(and_how_many_O_each_metal_has)": "Ga at 1.84 Å (4 O), Zn at 1.99 Å (4 O), In at 2.11 Å (6 O)", "from_the_defect_Å": 2.58, "in_the_perfect_film": "Ga at 1.80 Å (4 O), In at 2.07 Å (6 O), Zn at 2.09 Å (5 O)", "moved_from_there_Å": 0.2, "initial-state_shift_in_r²SCAN_eV": -0.15, "of_which_the_change_from_the_perfect_film_eV": 0.62, "absorption_in_the_perfect_film": {"cross-section_in_Mb_at_every_0.5_eV_from_528_eV": {"r²SCAN, whole hole": "0.00 0.00 0.00 0.00 0.00 0.02 0.06 0.15 0.35 0.62 0.86 0.93 0.85 0.71 0.67 0.78 0.88 0.85 0.82 0.78 0.67 0.56 0.53 0.56 0.56 0.53 0.47 0.41 0.39 0.39 0.39 0.38 0.40 0.44 0.45 0.44 0.44 0.45 0.44 0.40 0.36", "r²SCAN, half a hole": "0.00 0.00 0.00 0.00 0.01 0.03 0.08 0.17 0.30 0.49 0.69 0.85 0.84 0.73 0.79 0.96 0.95 0.91 0.99 0.99 0.87 0.73 0.69 0.73 0.74 0.69 0.59 0.53 0.49 0.48 0.47 0.49 0.50 0.51 0.51 0.50 0.50 0.52 0.51 0.48 0.44", "LAK, whole hole": "0.00 0.00 0.00 0.00 0.00 0.02 0.07 0.18 0.38 0.65 0.86 0.91 0.83 0.69 0.67 0.80 0.88 0.82 0.77 0.72 0.61 0.53 0.51 0.55 0.55 0.50 0.44 0.39 0.38 0.38 0.38 0.37 0.39 0.44 0.45 0.44 0.44 0.45 0.42 0.37 0.34"}, "peaks_in_eV_(and_Mb)": {"r²SCAN, whole hole": "533.4 (0.93), 536.1 (0.88), 539.7 (0.57), 545.1 (0.45)", "r²SCAN, half a hole": "533.7 (0.87), 535.7 (0.98), 537.2 (1.01), 539.9 (0.75), 546.5 (0.52)", "LAK, whole hole": "533.4 (0.92), 535.9 (0.88), 539.7 (0.56), 545.0 (0.45)"}, "edge_eV": {"r²SCAN, whole hole": 531.78, "r²SCAN, half a hole": 531.83, "LAK, whole hole": 531.71}, "mean_energy_eV": {"r²SCAN, whole hole": 538.71, "r²SCAN, half a hole": 539.04, "LAK, whole hole": 538.66}}, "absorption_with_the_defect": {"cross-section_in_Mb_at_every_0.5_eV_from_528_eV": {"r²SCAN, whole hole": "0.00 0.00 0.00 0.00 0.00 0.01 0.04 0.13 0.30 0.57 0.89 1.11 1.06 0.86 0.67 0.67 0.82 0.88 0.75 0.67 0.66 0.59 0.51 0.52 0.54 0.51 0.48 0.43 0.39 0.37 0.38 0.40 0.42 0.40 0.39 0.40 0.41 0.40 0.39 0.38 0.37", "r²SCAN, half a hole": "0.00 0.00 0.00 0.00 0.01 0.03 0.08 0.16 0.29 0.47 0.71 0.96 1.09 0.94 0.81 0.89 1.00 0.96 0.86 0.87 0.85 0.73 0.68 0.70 0.68 0.66 0.61 0.53 0.48 0.47 0.47 0.51 0.51 0.47 0.46 0.46 0.45 0.44 0.44 0.43 0.42", "LAK, whole hole": "0.00 0.00 0.00 0.00 0.00 0.01 0.05 0.15 0.34 0.62 0.90 1.07 1.04 0.82 0.65 0.67 0.82 0.86 0.71 0.62 0.61 0.54 0.48 0.50 0.54 0.51 0.47 0.42 0.37 0.36 0.37 0.38 0.40 0.39 0.40 0.41 0.41 0.40 0.38 0.37 0.36"}, "peaks_in_eV_(and_Mb)": {"r²SCAN, whole hole": "533.6 (1.12), 536.4 (0.89), 539.9 (0.54), 544.0 (0.42)", "r²SCAN, half a hole": "533.9 (1.09), 536.1 (1.01), 543.7 (0.52)", "LAK, whole hole": "533.7 (1.08), 536.3 (0.87), 540.0 (0.54), 545.6 (0.41)"}, "edge_eV": {"r²SCAN, whole hole": 531.89, "r²SCAN, half a hole": 531.85, "LAK, whole hole": 531.81}, "mean_energy_eV": {"r²SCAN, whole hole": 538.55, "r²SCAN, half a hole": 538.81, "LAK, whole hole": 538.52}}, "change_from_the_perfect_film_eV": {"edge": {"r²SCAN, whole hole": 0.11, "r²SCAN, half a hole": 0.02, "LAK, whole hole": 0.1}, "mean energy": {"r²SCAN, whole hole": -0.16, "r²SCAN, half a hole": -0.24, "LAK, whole hole": -0.14}}, "run_times": ["r²SCAN ground state, with core levels and field gradients, in VASP, 2 runs (173 to 174 atoms): 881 to 1,008 s each on 16 vCPUs (AMD EPYC).", "r²SCAN single point with a core hole, and its absorption at that density, in VASP, 2 runs (173 to 174 atoms): 1,666 to 2,392 s each on 16 vCPUs (AMD EPYC).", "r²SCAN single point with half a core hole, and its absorption at that density, in VASP, 2 runs (173 to 174 atoms): 3,166 to 3,508 s each on 16 vCPUs (AMD EPYC, Intel Xeon).", "LAK single point with a core hole, and its absorption at that density, in VASP, 2 runs (173 to 174 atoms): 1,857 to 2,310 s each on 16 vCPUs (AMD EPYC, Intel Xeon).", "LAK ground state, with core levels and field gradients, in VASP, 2 runs (173 to 174 atoms): 673 to 807 s each on 16 vCPUs (AMD EPYC)."]}